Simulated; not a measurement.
{"formula": "FeNiAl2", "space_group": "P4/mmm", "property": "plasma frequency and Fermi velocity", "method": {"name": "r²SCAN", "program": "The DFT code and BoltzTraP2 26.3.1", "known_error": "In our tests on 28 metals, its plasma frequencies missed the measured ones by 13% in the median and were mostly too high, most of all in the magnets Fe and FeSn, at 1.7 and 2.6 times the measured."}, "notes": ["BoltzTraP2 interpolated the bands from 550 irreducible k-points. The sums over the Fermi surface are at 300 K, without spin–orbit coupling. The plasma frequency is Drude's, unscreened. All electrons are taken to have one mean free path λ, which isn't calculated. Correlations that make electrons heavier are left out.", "These are the figures of the magnetic order that is given, and can change much with that order.", "The remaining notes are on the crystal's structure and ground state.", "r²SCAN puts the magnetic metals Cr, Fe and Co too low in energy beside many of their compounds, so one that has been made can seem unstable, most of all where that element is among its competing phases.", "r²SCAN can give a metal moments that are too large, or that the real one lacks, and can choose the wrong order."], "structure": {"cell": {"a": 4.057, "c": 2.89}, "sites": [["Fe", "1a", 0, 0, 0], ["Ni", "1c", 0.5, 0.5, 0], ["Al", "2e", 0, 0.5, 0.5]], "relaxed_in": "r²SCAN", "starting_structure": "a calculated one from the Open Quantum Materials Database"}, "values": {"plasma_frequency_eV": 2.39, "rms_fermi_velocity_1e5_m_per_s": 2.6, "resistivity_times_mean_free_path_1e-16_ohm_m2": 24.9, "lowest_plasma_frequency_eV": 2.38, "highest_plasma_frequency_eV": 2.39, "resistivity_times_mean_free_path_along_best_axis_1e-16_ohm_m2": 24.5, "resistivity_times_mean_free_path_along_worst_axis_1e-16_ohm_m2": 25.7}, "ground_state": {"method": "r²SCAN", "program": "dft", "energy_above_hull_meV_per_atom": 14, "magnetic_order": "antiferromagnetic"}, "notes_on_the_results": {"notes": ["The plasma frequency is 2.39 eV in the ab plane and 2.38 along c, with a root mean square of 2.39. On their own k-mesh, these sums have 0.38 states per eV and atom at the Fermi level.", "The resistivity times λ is 24.5 × 10⁻¹⁶ Ω m² in the ab plane and 25.7 along c, with a harmonic mean of 24.9."]}, "run_times": {"this_property": ["r²SCAN single point with band energies, 5 runs (8 atoms, 864 k-points, spin-polarised): from 13 s (bands at 84 k-points) to 19 s (bands at 550 k-points) on 16 vCPUs (AMD EPYC), summing to 82 s.", "BoltzTraP2, band interpolation and Boltzmann transport, 3 runs (8 atoms, 12 bands): from 7 s (196 irreducible k-points) to 8 s (84 irreducible k-points) on 4 vCPUs (Intel Xeon), summing to 22 s.", "Together these used 23 vCPU-minutes."]}}